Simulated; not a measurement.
{"formula": "Ca3La2Ag4", "space_group": "P-3m1", "property": "electric field gradients and quadrupole couplings", "method": {"name": "r²SCAN", "program": "dft", "known_error": "In our tests on 74 crystals, none a known magnet or with a U, 83 quadrupole couplings lay typically 10% from the measured ones, but small ones can be far off, and in four salts with nearly degenerate d orbitals Fe's Mössbauer splittings were mostly 1.6 to 3 times too large."}, "notes": ["The gradients are for atoms at rest. Vzz is the tensor's principal value of largest size. A coupling is the size of eQVzz/h, for the isotope's tabulated quadrupole moment Q (Stone, IAEA, INDC(NDS)-0833, 2021). A site's number counts its element's sites in the structure's order.", "The gradients are those of the magnetic state, whose order, uneven filling of the orbitals or slight distortion can give a site a gradient or an asymmetry that the structure's symmetry forbids. Where it makes a site's atoms differ, the largest is given. An NQR line leaves out the hyperfine field of that order, which would split it."], "caution": "Some of these results are doubtful; see the notes after them.", "structure": {"cell": {"a": 5.279, "c": 10.379}, "sites": [["Ca", "1a", 0, 0, 0], ["Ca", "2d", "1/3", "2/3", 0.4096], ["La", "2d", "1/3", "2/3", 0.7938], ["Ag", "2c", 0, 0, 0.3598], ["Ag", "2d", "1/3", "2/3", 0.0948]], "relaxed_in": "r²SCAN", "starting_structure": "a calculated one from the Alexandria database"}, "values": {"sites": {"Ca1": {"Vzz_1e21_V_per_m2": 1.84, "asymmetry": 0.0, "isotope": "43Ca", "quadrupole_coupling_size_MHz": 1.81, "highest_NQR_line_MHz": 0.389}, "Ca2": {"Vzz_1e21_V_per_m2": -0.3, "asymmetry": 0.0, "isotope": "43Ca", "quadrupole_coupling_size_MHz": 0.299, "highest_NQR_line_MHz": 0.064}, "La": {"Vzz_1e21_V_per_m2": 0.17, "asymmetry": 0.0, "Vzz_axis": "along c (towards a neighbouring Ag)", "isotope": "139La", "quadrupole_coupling_size_MHz": 0.852, "highest_NQR_line_MHz": 0.182}, "Ag1": {"Vzz_1e21_V_per_m2": -4.49, "asymmetry": 0.0}, "Ag2": {"Vzz_1e21_V_per_m2": 1.59, "asymmetry": 0.0}}}, "ground_state": {"method": "r²SCAN", "program": "dft", "energy_above_hull_meV_per_atom": 77, "magnetic_order": "ferromagnetic", "kind_of_order_is_decided_in_this_method": false}, "notes_on_the_results": {"notes": ["At La, a coarser mesh of k-points changes the gradient by 7%.", "At Ca1, Ca2, Ag1 and Ag2, a coarser mesh of k-points may change the gradient by up to a quarter, or by 0.04 × 10²¹ V/m² where it is small.", "The remaining notes are on the crystal's structure and ground state.", "The magnetic order is undecided, since a rougher run with opposed spins, which are slight within the atomic spheres, ended near or below parallel spins and wasn't followed up. DFT often gives a metal weak moments that the real one lacks, so this one's may not be real."]}, "run_times": {"this_property": ["r²SCAN single point with electric field gradients, 2 runs (9 atoms, spin-polarised): 35 s (882 k-points) and 55 s (1,944 k-points) on 16 vCPUs (AMD EPYC)."]}}